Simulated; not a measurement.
{"formula": "NiCr2O4", "space_group": "Fd-3m", "property": "relaxed structure and ground state", "method": {"name": "BEEF-vdW", "program": "VASP 6.6.1", "in_general": "The crystal is relaxed with density functional theory in VASP, a plane-wave PAW code, using BEEF-vdW, a nonlocal van der Waals functional that was trained on molecules, solids and surfaces, with spin. DFT starts from a learned potential's guess (PET-MAD or PET-OMat) where that lies near the starting structure, and from the starting structure too where the guess goes far. A few collinear magnetic orders are tried wherever a moment survives, and the relaxation keeps the starting symmetry unless such an order lowers it. All this is at 0 K, for perfectly ordered crystals, without zero-point energy, spin–orbit coupling or a Hubbard U. VASP gives the energies, forces and stresses, and our own optimiser moves the atoms and the cell, with the stress corrected for the finite cutoff.", "caveats": ["The ground state's runs didn't search the filling of the open d or f shell, so a state of lower energy, perhaps with a gap, may have been missed."]}, "structure": {"origin_choice": 2, "cell": {"a": 8.396}, "sites": [["Ni", "8a", 0.125, 0.125, 0.125], ["Cr", "16d", 0.5, 0.5, 0.5], ["O", "32e", 0.2624, 0.2624, 0.2624]], "relaxed_in": "BEEF-vdW", "starting_structure": "a measured one from the Crystallography Open Database", "before_relaxation": {"space_group": "Fd-3m", "origin_choice": 2, "cell": {"a": 8.309}, "sites": [["Ni", "8a", 0.125, 0.125, 0.125], ["Cr", "16d", 0.5, 0.5, 0.5], ["O", "32e", 0.2615, 0.2615, 0.2615]]}}, "values": {"volume_Å3_per_atom": 10.57, "density_g_per_cm3": 5.09, "formation_energy_eV_per_atom": -1.647, "band_gap_eV": 0.0, "magnetic_order": "ferrimagnetic", "net_spin_moment_μB_per_formula_unit": 4.0, "largest_atomic_spin_moment_μB": 2.38}, "measured": ["Measured at 302 K: a = 8.309 Å (Ueno et al., Acta Crystallographica C, 1999; COD 2009226). The relaxed volume is 3.2% larger. In the measured cell, the relaxed fractional coordinates put every atom within 0.02 Å of its measured place."], "notes_on_the_results": {"notes": ["Relaxed NiCr₂O₄: space group Fd-3m, 14 atoms in the primitive cell, 10.57 Å³ per atom, 5.09 g/cm³", "Neighbours: Ni has 4 O at 2.00 Å [NiO₄ tetrahedron]. Cr has 6 O at 2.00 Å [CrO₆ octahedron, angles 84 to 96°]. O has 1 Ni at 2.00 Å and 3 Cr at 2.00 Å. The shortest Cr–Cr distance is 2.97 Å, Ni–Cr 3.48 Å and Ni–Ni 3.64 Å.", "Formation energy: −1.647 eV per atom, from ferromagnetic fcc Ni (space group Fm-3m), antiferromagnetic bcc Cr (space group Im-3m) and O₂ molecules.", "Magnetism: undecided, since the states that were compared may fill their orbitals differently. The results here are for the one that ends lowest, which is ferrimagnetic, with a net moment of 4.00 μB per formula unit (μ₀M = 0.630 T). Spins are parallel out to 2.97 Å, and opposed in all of the Cr–Ni pairs at 3.48 Å and in none of the Ni–Ni pairs at 3.64 Å. The moments within atomic spheres, whose radii are about 0.4 of each atom's shortest bond and so grow with it, are Ni −1.34, Cr 2.38, O −0.08 μB.", "This is the lowest state found from 26 collinear starts. On one structure close to the final one, rougher runs with fewer k-points give the states these energies in meV per Ni or Cr atom, by the share of pairs that are opposed: this order (none of Cr–Cr at 2.97 Å, all of Cr–Ni at 3.48 Å and none of Ni–Ni at 3.64 Å), −174; 2/3 of Cr–Cr at 2.97 Å, half of Cr–Ni at 3.48 Å and half of Ni–Ni at 3.64 Å, −148; 1/3 of Cr–Cr at 2.97 Å, 7/12 of Cr–Ni at 3.48 Å and half of Ni–Ni at 3.64 Å, −147; parallel, 0. With each relaxed and with the full k-points, this state lies 171 meV per Ni or Cr atom below parallel spins. The list leaves out further states, from −142 up.", "The starting symmetry leaves electrons in a partly filled degenerate level, so strains that split it were tried too, and led to this state. Parallel spins weren't found with it split alike, so the difference between the two isn't a coupling of spins alone, and isn't counted as one.", "Band gap (BEEF-vdW): none, so it is a metal. The density of states at the Fermi level, averaged over about 0.1 eV, is 0.68 per eV per atom. Its spin polarisation is 100%, in favour of the majority spin. It is a half-metal: the minority spin has a gap of 2.05 eV, with the Fermi level 1.22 eV above the gap's lower edge."]}, "run_times": {"this_calculation": ["VASP, BEEF-vdW single point, 29 runs (14 atoms): from 53 s (3×3×3 k-mesh, spin-polarised, light settings) to 11 min (5×5×5 k-mesh, spin-polarised, light settings) on 16 vCPUs, summing to 1.7 h.", "VASP, BEEF-vdW single point, 5 runs (28 atoms, spin-polarised): from 5.0 min (64 k-points, light settings) to 16 min (216 k-points) on 32 vCPUs, summing to 51 min.", "The learned potential PET-OMat, finite-difference Hessian to precondition DFT's relaxation, 8 runs: from 7 s (14 atoms) to 18 s (28 atoms) on 4 vCPUs, summing to 1.8 min.", "VASP, BEEF-vdW relaxation, 5 runs (14 atoms, spin-polarised): from 3.4 min (5×5×5 k-mesh, 3 steps) to 17 min (7×7×7 k-mesh, 3 steps) on 16 vCPUs, summing to 52 min.", "VASP, BEEF-vdW relaxation, 3 runs (28 atoms, spin-polarised): from 23 min (72 k-points, 3 steps) to 53 min (72 k-points, 6 steps) on 32 vCPUs (Intel Xeon), summing to 2.0 h.", "VASP, BEEF-vdW single point with band energies (14 atoms, 7×7×7 k-mesh, bands at 104 k-points, spin-polarised): 13 min on 16 vCPUs (AMD EPYC).", "Together these used 136 vCPU-hours."]}}